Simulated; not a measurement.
{"formula": "Rh5IrPt6", "space_group": "Immm", "property": "optical response and colour of a metal", "method": {"name": "r²SCAN", "program": "dft", "known_error": "In our tests on 21 metals, its reflectance near 633 nm missed the measured one by 4 percentage points in the median, but by 19 to 28 in copper, TiN and AuAl₂, and in an earlier test by 38 in VN."}, "notes": ["The spectrum is that of independent particles, without local fields or spin–orbit coupling. The free electrons' damping isn't calculated, but taken as 0.1 eV. The transitions between bands are smeared by 0.1 eV, and their lifetimes, which would smooth peaks and dips, are left out.", "A reflectance is a flat surface's at normal incidence, and the colour is that of its mirror reflection in daylight. They and ε are means over polarisations. The film is free-standing and has that mean ε, and the sunlight is AM1.5G. The sphere is far smaller than the wavelength, and a value for a range is a mean over photon energy.", "The lowest plasmon is taken as the first energy at which ε₁ rises through zero with an ε₂ under 2, or under 5 if that zero is sharp."], "caution": "The crystal's structure or ground state is in some doubt; see the notes after the results.", "values": {"unscreened_plasma_energy_of_free_electrons_eV": 7.49, "polarisation_of_plasmon_and_onset": "none, as they are those of the mean ε", "lowest_plasmon_eV": null, "interband_onset_eV": null, "reflectance_percent": {"450 nm": 76, "550 nm": 78, "633 nm": 80, "650 nm": 81}, "permittivity_at_633_nm": {"ε1": -29, "ε2": 26}, "interband_ε2": {"0.5 eV": 120, "0.75 eV": 72, "1 eV": 54, "1.25 eV": 44, "1.5 eV": 37, "2 eV": 25, "3 eV": 13, "5 eV": 4.0}, "plasmonic_quality_−ε1/ε2_at_633_nm": 1.1, "colour_CIELAB": {"L*": 91, "a*": 0, "b*": 2, "C*": 2}, "sunlight_absorbed_by_an_opaque_piece_percent": 17, "daylight_through_a_10_nm_film_percent": 13, "width_of_hyperbolic_range_eV": 0.0, "absorption_of_a_small_sphere_in_water_um2_per_um3": {"400 to 700 nm": 7.8, "700 to 1350 nm": 1.5}, "mean_interband_ε2_from_800_to_2500_nm": 59}, "structure": {"cell": {"a": 3.877, "b": 7.731, "c": 11.636}, "sites": [["Rh", "2a", 0, 0, 0], ["Rh", "4i", 0, 0, 0.3335], ["Rh", "4j", 0.5, 0, 0.1659], ["Ir", "2d", 0.5, 0, 0.5], ["Pt", "4h", 0, 0.2494, 0.5], ["Pt", "8l", 0, 0.2505, 0.1666]], "relaxed_in": "r²SCAN", "starting_structure": "a calculated one from the Alexandria database"}, "ground_state": {"method": "r²SCAN", "program": "dft", "energy_above_hull_meV_per_atom": 36, "magnetic_order": "none", "kind_of_order_is_decided_in_this_method": false}, "notes_on_the_results": {"notes": ["The mean ε₁ first rises through zero at 8.11 eV, but with an ε₂ of 2.8 that is too damped to count as a plasmon. With such a loss a zero counts only if its width is under a fifth of its energy, and this one's width is 5.84 eV. The mean ε has no plasmon up to 24 eV.", "The mean ε₂ of the transitions between bands is already over 1 at 0.3 eV, the lowest energy that is looked at, so no onset is given.", "The absorption of a small sphere of it in water has no strong, clear peak between 0.5 and 5 eV, but rises to 116 μm² per μm³ by 5 eV. The sphere's plasmon needs ε₁ near −3.5 and a small ε₂.", "The remaining notes are on the crystal's structure and ground state.", "The magnetic order is undecided, since the lowest states are too close to rank with confidence."]}, "run_times": {"this_property": ["r²SCAN single point with independent-particle optics (12 atoms, 400 k-points, 100-point k-mesh for the optics, 222 bands, k·p interpolation between the k-points): 4.2 min on 4 vCPUs (Intel Xeon)."]}}